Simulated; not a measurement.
{"formula": "CaRhZn11", "space_group": "C2/m", "property": "orbital make-up of the electronic states", "method": {"name": "r²SCAN, with Löwdin's projections of the states", "program": "our DFT code", "known_error": "In our tests on 61 crystals, our DFT code and VASP agreed within 0.05 eV on a centre and 1 point on a share nine times in ten, but another choice of orbitals often changes a share by 10 to 60% of itself, and typically moves a centre by 0.1 eV, or by 0.3 for an early metal's d and 0.7 for a metal's p."}, "notes": ["Our DFT code projects the states on free atoms' orbitals, made orthogonal by Löwdin's method, and our own script averages over energy, so counts and shares are approximate.", "A shell's centre is the mean energy of the middle 80% of its filled states, over all its element's atoms, and its marks are the means around their 10% and 90% points. Its count includes its share of the bonds, so a formally empty shell has one too.", "In our tests against measurement (in arXiv:1505.05245 and arXiv:2007.11150), r²SCAN put the d states of Zn and Cd 1.6 to 3.2 eV too high.", "Energies are from the Fermi level, and states are counted down to −12 eV, or −17 for Zn 3d. A shell may have gaps between its marks, so its centre is a mean and needn't be a level. Weight in a distant band can pull a mark far out, and the centre too.", "Densities of states are of both spins, and are converged to about 5%, except beside narrow peaks and in dips. Those at the Fermi level are averaged over about 0.1 eV, so beside a steep edge they take in its tail.", "The empty d shell of Ca is projected on for the shares, and not for the counts.", "The d shell of Ca is wide enough to take in part of the neighbours' states, so its weight at the Fermi level can be too high."], "caution": "Some of these results are doubtful; see the notes after them.", "structure": {"cell": {"a": 5.085, "b": 12.65, "c": 6.673, "beta": 111.41}, "sites": [["Ca", "2a", 0, 0, 0], ["Rh", "2c", 0, 0, 0.5], ["Zn", "2d", 0, 0.5, 0.5], ["Zn", "4e", 0.25, 0.25, 0], ["Zn", "8j", 0.113, 0.3886, 0.2209], ["Zn", "8j", 0.1588, 0.1746, 0.3574]], "relaxed_in": "r²SCAN", "starting_structure": "a calculated one from the Alexandria database"}, "values": {"filled_shells": {"Rh 4d": {"electrons_per_atom": 8.9, "centre_eV": -2.58, "lower_mark_eV": -4.9, "upper_mark_eV": -1.1}, "Zn 3d": {"electrons_per_atom": 10.0, "centre_eV": -7.68, "lower_mark_eV": -8.4, "upper_mark_eV": -7.1}}, "states_at_the_fermi_level_per_eV_per_atom": 0.39, "mean_states_per_eV_per_atom_in_ranges_from_the_fermi_level": {"−1.5 to 0 eV": 0.36, "−0.3 to 0 eV": 0.35, "0 to 0.3 eV": 0.34, "0 to 1.5 eV": 0.28}, "shares_at_the_fermi_level_percent": {"Ca 3d": 17, "Rh 4d": 11, "Zn 3d": 2, "the rest": 70}, "states_at_the_fermi_level_per_eV_per_atom_of_its_element": {"Ca 3d": 0.87, "Rh 4d": 0.58, "Zn 3d": 0.01}}, "ground_state": {"method": "r²SCAN", "program": "our DFT code", "energy_above_hull_meV_per_atom": 35, "magnetic_order": "none"}, "notes_on_the_results": {"notes": ["Within 1.5 eV of the Fermi level the density of states, per eV and atom and averaged over about 0.1 eV, is highest (0.43) at −1.15 eV. Within 1.5 eV of the Fermi level it is lowest (0.22) at the upper end of that range.", "The rest of the states lies in shells that aren't named, such as most elements' outer s, or in no orbital, as between the atoms. At the Fermi level it is so large that the named shells are a poor description. Most metals' empty p shells aren't projected on, so their neighbours' counts and shares take in part of that weight."]}, "run_times": {"this_property": ["Our DFT code, r²SCAN single point with density of states, 2 runs (13 atoms, 384 k-points, 2,475-point k-mesh for the density of states): 63 to 69 s each on 16 vCPUs (AMD EPYC).", "Of these, the runs added for the analysis of the shells (methods run: r²SCAN) used 18 vCPU-minutes.", "Of these, the runs added for the analysis of the Fermi level (methods run: r²SCAN) used 17 vCPU-minutes.", "A calculation may also rest on runs that weren't added for it."]}}